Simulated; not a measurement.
{"formula": "Zr6As2N", "space_group": "C2/m", "property": "orbital make-up of the electronic states", "method": {"name": "r²SCAN, with Löwdin's projections of the states", "program": "our DFT code", "known_error": "In our tests on 61 crystals, our DFT code and VASP agreed within 0.05 eV on a centre and 1 point on a share nine times in ten, but another choice of orbitals often changes a share by 10 to 60% of itself, and typically moves a centre by 0.1 eV, or by 0.3 for an early metal's d and 0.7 for a metal's p."}, "notes": ["Our DFT code projects the states on free atoms' orbitals, made orthogonal by Löwdin's method, and our own script averages over energy, so counts and shares are approximate.", "A shell's centre is the mean energy of the middle 80% of its filled states, over all its element's atoms, and its marks are the means around their 10% and 90% points. Its count includes its share of the bonds, so a formally empty shell has one too.", "What a shell has below the lowest energy that is counted, as in the 2s bands of N, O and F, is left out, so its count can be short.", "Energies are from the Fermi level, and states are counted down to −12 eV, or −17 for As 4s. A shell may have gaps between its marks, so its centre is a mean and needn't be a level. Weight in a distant band can pull a mark far out, and the centre too.", "Densities of states are of both spins, and are converged to about 5%, except beside narrow peaks and in dips. Those at the Fermi level are averaged over about 0.1 eV, so beside a steep edge they take in its tail.", "The rest of the states lies in shells that aren't named, such as most elements' outer s, or in no orbital, as between the atoms. Most metals' empty p shells aren't projected on, so their neighbours' counts and shares take in part of that weight."], "values": {"filled_shells": {"Zr 4d": {"electrons_per_atom": 3.0, "centre_eV": -1.99, "lower_mark_eV": -5.1, "upper_mark_eV": -0.4}, "As 4s": {"electrons_per_atom": 1.5, "centre_eV": -11.88, "lower_mark_eV": -12.3, "upper_mark_eV": -10.0}, "As 4p": {"electrons_per_atom": 3.7, "centre_eV": -4.02, "lower_mark_eV": -5.4, "upper_mark_eV": -2.1}, "N 2p": {"electrons_per_atom": 4.1, "centre_eV": -4.91, "lower_mark_eV": -5.8, "upper_mark_eV": -3.3}}, "states_at_the_fermi_level_per_eV_per_atom": 0.56, "mean_states_per_eV_per_atom_in_ranges_from_the_fermi_level": {"−1.5 to 0 eV": 0.79, "−0.3 to 0 eV": 0.61, "0 to 0.3 eV": 0.56, "0 to 1.5 eV": 0.57}, "shares_at_the_fermi_level_percent": {"Zr 4d": 89, "As 4p": 2, "N 2p": 1, "the rest": 7}, "states_at_the_fermi_level_per_eV_per_atom_of_its_element": {"Zr 4d": 0.75, "As 4s": 0.011, "As 4p": 0.056, "N 2p": 0.064}}, "structure": {"cell": {"a": 10.933, "b": 3.552, "c": 8.629, "beta": 91.12}, "sites": [["Zr", "4i", 0.0571, 0, 0.7512], ["Zr", "4i", 0.3619, 0, 0.5514], ["Zr", "4i", 0.3683, 0, 0.9555], ["As", "4i", 0.2451, 0, 0.2502], ["N", "2a", 0, 0, 0]], "relaxed_in": "r²SCAN", "starting_structure": "a calculated one from the Alexandria database"}, "ground_state": {"method": "r²SCAN", "program": "our DFT code", "energy_above_hull_meV_per_atom": 26, "magnetic_order": "none"}, "notes_on_the_results": {"notes": ["Within 1.5 eV of the Fermi level the density of states, per eV and atom and averaged over about 0.1 eV, is highest (1.14) at −1.20 eV. It stays above half of that from −1.98 to −0.03 eV, which reaches beyond those 1.5 eV. Within 1.5 eV of the Fermi level it is lowest (0.44) at +0.40 eV."]}, "run_times": {"this_property": ["Our DFT code, r²SCAN single point with density of states (9 atoms, 484 k-points, 2,888-point k-mesh for the density of states): 58 s on 16 vCPUs (AMD EPYC)."]}}